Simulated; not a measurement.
{"formula": "Ba2BiInO6", "space_group": "Fm-3m", "property": "a calculation that gave no result", "of": {"calculation": "band gap's change with temperature"}, "method": {"name": "the non-adiabatic theory of Allen, Heine and Cardona, with r²SCAN's electrons and harmonic phonons from displaced atoms in a supercell", "program": "dft"}, "notes": ["The remaining notes are on the crystal's structure and ground state.", "The ground state's two gaps alone don't show whether spin–orbit coupling has inverted the bands.", "The gap of an oxide of Zn, Cd, In or tetravalent Sn in r²SCAN is often half the real one."], "structure": {"cell": {"a": 8.463}, "sites": [["Ba", "8c", 0.25, 0.25, 0.25], ["Bi", "4a", 0, 0, 0], ["In", "4b", 0.5, 0.5, 0.5], ["O", "24e", 0.247, 0, 0]], "relaxed_in": "r²SCAN", "starting_structure": "a calculated one from the Materials Cloud three-dimensional crystals database, as copied in the data set Massive Atomic Diversity"}, "ground_state": {"method": "r²SCAN", "program": "dft", "energy_above_hull_meV_per_atom": 0, "magnetic_order": "none"}, "notes_on_the_results": {"notes": ["The long polar waves need the crystal's Born charges, which couldn't be had. In r²SCAN the crystal has no gap, or almost none, and so no permittivity."]}, "run_times": {"this_calculation": ["r²SCAN single point (10 atoms, 7×7×7 k-mesh): 6 s on 4 vCPUs (AMD EPYC).", "The learned potential PET-OMAD, relaxation, and quasi-harmonic phonons in supercells (10-atom unit cell): 30 s on 4 vCPUs (AMD EPYC).", "The learned potential PET-MAD, relaxation, and quasi-harmonic phonons in supercells (10-atom unit cell): 66 s on 4 vCPUs (AMD EPYC).", "Together these used 6.8 vCPU-minutes."]}}